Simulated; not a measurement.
{"formula": "Hf3Cu4Ga4", "space_group": "Immm", "property": "Bader charges", "method": {"name": "r²SCAN, with Bader's analysis of the density", "program": "our DFT code", "known_error": "In our tests on over 100 crystals, our DFT code's and VASP's mean charges of an element differed by 0.01 e in the median, and by about 0.3 e at most, in perchlorates, where our DFT code's match a calculation with all the electrons."}, "notes": ["Sites are numbered by element in the order of the structure's list, and are given only where an element's atoms differ by 0.05 e or more.", "A Bader charge is not an oxidation state: in a salt it's usually smaller, and in an alloy it also counts how the atoms share the space.", "Our own script averages the atoms' charges, and gives any maximum of the density on a bond between two like atoms of a non-metal or metalloid to those atoms.", "Electrons between the atoms, as in an electride, count as an atom's unless the density has a maximum there.", "The values leave out spin–orbit coupling."], "structure": {"cell": {"a": 4.017, "b": 6.397, "c": 13.206}, "sites": [["Hf", "2a", 0, 0, 0], ["Hf", "4j", 0.5, 0, 0.3755], ["Cu", "8l", 0, 0.3046, 0.3259], ["Ga", "4h", 0, 0.1975, 0.5], ["Ga", "4i", 0, 0, 0.2145]], "relaxed_in": "r²SCAN", "starting_structure": "a calculated one from the Alexandria database"}, "values": {"mean_charges_e": {"Hf": 1.55, "Cu": -0.49, "Ga": -0.67}, "charges_of_unlike_sites_e": {"Hf1": 1.51, "Hf2": 1.57, "Ga1": -1.0, "Ga2": -0.34}, "mean_basin_volumes_Å3": {"Hf": 14.9, "Cu": 14.1, "Ga": 17.1}}, "ground_state": {"method": "r²SCAN", "program": "our DFT code", "energy_above_hull_meV_per_atom": 3, "magnetic_order": "none"}, "run_times": {"this_property": ["Our DFT code, r²SCAN single point with Bader charges (11 atoms, 540 k-points): 62 s on 4 vCPUs (AMD EPYC)."]}}